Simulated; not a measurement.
{"material": "amorphous SiO₂/largely crystalline HfO₂ with an oxide layer of 50% Al and 50% Ca", "family": "dipole layers between amorphous silica and largely crystalline hafnia", "design": {"dopant": "Ca", "codopant": "Al", "share": 50}, "added_cations_1e14_per_cm2": {"Al": 3.63, "Ca": 3.63}, "method": "Learned potentials made this structure. NEP89 quenched the two films, and PET-MAD relaxed them, and then, with every mass set to 25 u, melted the middle of the stack at 5000 K, held it at 3200 K for 4.5 ps, cooled it to 1400 K in 9 ps and then to 100 K, and relaxed it. r²SCAN at 500 eV (PAW, Γ point, dipole correction) then relaxed it for up to 12 steps, towards 0.12 eV/Å. Atoms tagged 0 stayed where the potentials put them, and those tagged 2 moved as one body. The undoped stacks' and crystalline oxides' values were calculated beforehand in the DFT code, with the same PAW files. A threshold shift is the vacuum step of a blank, which is the same stack with a layer of HfO₂, less this stack's.", "check_against_measurements": "This method missed its check: for six elements, differences between mean shifts were 0.32 V off, where 0.25 was allowed and predicting no change gives 0.44. That supports a large change's direction, and not its size. The other quantities are unchecked. Measured with Al alone, in other stacks: +40 mV for each 10¹⁴/cm² (Suarez-Segovia et al., IEEE Electron Device Letters), and +0.12 V for 0.56 nm of its oxide (Zheng et al., IEEE Transactions on Electron Devices, 2022). No measured shift was compared for Ca.", "limits": "There is no silicon channel, gate metal or fixed charge, and the layer was put at the interface by hand. The potentials have no explicit long-range electrostatics. PET-MAD's energies favour large dipoles more than r²SCAN's do, so it probably exaggerates differences between layers. The slab's free faces can set its gap. The melt's height is fixed by an assumed volume for each oxide, which the added thickness mostly repeats.", "note": "This is one small glass. Its step scatters from glass to glass by 0.6 to 1.2 V, depending on the layer, so only the mean of many is a prediction. A state's shares are as the DFT code divides it among the atoms, and another division would give other shares.", "zero_of_the_shifts": "The blank only adds HfO₂ to HfO₂, which should shift nothing, yet its vacuum step lies 0.26 ± 0.05 V from that of the stack with no layer, for an unknown cause. So the zero of these shifts is unsure by about that much, and those from the blank were mostly more negative than the measured ones.", "threshold_shift_of_all_cells_V": {"mean": -0.407, "standard_error": 0.08, "cells": 128, "mean_from_the_stack_with_no_layer": -0.143}, "r2SCAN": {"vacuum_step_hafnia_less_silica_eV": -0.841, "slab_gap_eV": 3.36, "highest_filled_state_shares": {"Si": 0.05, "O": 0.93, "Hf": 0.0, "Al": 0.0, "Ca": 0.02}, "lowest_empty_state_shares": {"Si": 0.0, "O": 0.4, "Hf": 0.6, "Al": 0.0, "Ca": 0.0}, "threshold_shift_V": -0.32, "largest_force_left_eV_per_angstrom": 0.065, "dopants": {"Al": {"effective_coordination_number": 4.18, "oxygen_bond_angstrom": 1.777, "share_of_its_oxygens_on_Si": 0.25, "share_of_its_oxygens_on_Hf": 0.75}, "Ca": {"effective_coordination_number": 4.59, "oxygen_bond_angstrom": 2.34, "share_of_its_oxygens_on_Si": 0.56, "share_of_its_oxygens_on_Hf": 0.5}}, "Si_O_Si_bridges": 43, "oxygens_on_one_Si": 10, "O_O_bonds": 0}, "structure_from_the_learned_potentials": {"cell_angstrom": [10.5, 10.5, 29.0], "elements": "Si Si O O Si O Si O Si Si O O O O O O Si O O Si O O Si O O O O O Si O O O O Si O O Si Si O O Si O Si Si O O Si Si O O O O O O Si O O O O O O O Si O O Si O Si Si O O Si O O O O O O Hf O Hf O O O Hf O O O O O O O Hf O O Hf O O O Hf O Hf Hf Hf Hf O Hf O Hf Hf O Hf O O O O O Hf O O Hf Hf O O Hf Hf O O O O O O O O O Hf Hf O O O Hf O Hf Hf O O Al Ca O Ca O Ca O O Al O Al Al O Ca O O", "tags": "010100001110000111011110010011111110011000011100010101100011100111101110222111122111211111221222111121221221211221212112212121111211122211211112111111111111111111", "positions_angstrom": [[4.026, 0.804, 6.228], [8.701, 4.698, 10.203], [7.85, 9.579, 5.382], [8.071, 6.128, 9.83], [6.425, 9.243, 6.14], [7.815, 1.216, 8.596], [9.622, 6.257, 6.057], [5.628, 2.714, 8.875], [4.942, 7.841, 11.292], [2.796, 2.46, 10.766], [1.753, 5.515, 11.941], [0.784, 2.546, 5.537], [5.471, 4.987, 5.588], [0.204, 5.222, 5.357], [9.85, 6.064, 7.676], [5.968, 7.623, 10.035], [7.117, 2.372, 9.471], [1.958, 9.839, 9.536], [6.724, 6.075, 7.649], [6.602, 6.345, 9.255], [10.277, 4.65, 9.881], [3.643, 3.806, 10.33], [1.783, 4.126, 12.905], [9.876, 7.841, 5.71], [8.093, 5.905, 5.548], [4.533, 9.383, 11.353], [2.8, 4.302, 5.476], [1.184, 4.244, 7.55], [8.204, 9.4, 14.112], [7.007, 2.242, 11.076], [1.653, 6.178, 9.259], [2.126, 1.954, 9.398], [8.334, 2.256, 13.371], [4.734, 4.007, 9.132], [5.642, 5.142, 9.838], [3.598, 0.368, 7.761], [8.024, 10.09, 8.505], [2.095, 6.585, 10.764], [5.327, 7.239, 12.78], [4.524, 2.376, 6.072], [1.084, 0.961, 5.84], [5.212, 10.276, 5.756], [9.383, 9.387, 5.952], [8.928, 9.097, 11.307], [0.48, 4.238, 13.802], [3.9, 1.431, 11.321], [1.238, 4.073, 5.938], [2.177, 0.593, 8.55], [4.113, 4.438, 7.729], [6.2, 3.847, 13.137], [6.049, 7.687, 5.741], [3.698, 6.84, 10.841], [2.629, 0.649, 5.36], [8.085, 9.434, 9.952], [7.452, 3.146, 12.408], [6.734, 9.429, 7.742], [9.28, 9.691, 7.557], [1.032, 0.646, 7.428], [8.045, 3.651, 9.167], [1.678, 2.897, 11.816], [1.386, 7.931, 11.244], [10.432, 10.447, 5.259], [4.257, 4.004, 6.172], [8.149, 9.817, 12.552], [8.437, 4.35, 11.758], [1.296, 9.52, 10.984], [10.287, 10.002, 11.063], [0.467, 5.274, 8.57], [3.742, 0.052, 12.176], [9.218, 7.591, 11.634], [2.152, 10.226, 12.152], [6.55, 6.152, 6.055], [5.508, 9.805, 22.929], [7.974, 8.386, 21.587], [2.958, 9.928, 23.042], [3.209, 4.015, 13.633], [8.774, 4.964, 17.507], [0.217, 1.205, 21.0], [2.793, 10.259, 17.139], [10.481, 9.956, 23.085], [9.81, 1.382, 22.733], [1.58, 10.101, 15.572], [0.22, 8.32, 21.004], [6.902, 1.246, 17.594], [9.577, 4.719, 22.6], [3.977, 6.262, 15.42], [9.408, 2.916, 18.889], [1.392, 6.491, 19.262], [9.278, 8.194, 14.357], [0.23, 4.802, 20.974], [3.07, 6.586, 22.97], [7.998, 4.534, 21.416], [5.302, 1.403, 18.961], [0.573, 3.045, 22.879], [8.443, 6.411, 23.06], [6.73, 9.99, 21.359], [6.464, 3.116, 19.348], [3.399, 4.326, 17.344], [5.337, 5.152, 20.907], [2.519, 6.206, 16.82], [5.538, 1.329, 21.124], [5.298, 8.248, 18.776], [4.213, 8.268, 22.481], [1.903, 3.041, 21.353], [0.306, 8.187, 18.834], [2.726, 8.295, 21.067], [1.614, 9.991, 21.436], [3.993, 2.967, 19.388], [4.265, 1.082, 22.733], [0.162, 1.322, 18.902], [1.806, 8.237, 17.357], [9.635, 8.061, 22.637], [0.383, 6.471, 22.941], [5.452, 8.249, 20.804], [2.803, 4.833, 21.126], [6.882, 6.682, 15.784], [5.79, 1.772, 23.741], [5.044, 4.719, 18.795], [9.366, 6.722, 19.228], [8.66, 2.991, 23.441], [6.939, 6.36, 21.543], [10.386, 4.891, 18.858], [8.049, 0.901, 22.012], [9.361, 10.333, 18.482], [4.332, 4.969, 22.635], [5.386, 7.527, 14.925], [6.95, 8.67, 17.574], [4.151, 6.696, 18.225], [6.091, 4.302, 17.123], [3.489, 3.046, 22.804], [1.382, 10.064, 19.26], [6.649, 6.472, 19.126], [1.447, 1.632, 17.35], [5.561, 6.798, 22.917], [2.743, 1.177, 21.212], [1.696, 6.495, 21.372], [7.706, 3.21, 17.709], [6.65, 10.207, 19.451], [6.021, 4.324, 23.421], [4.183, 9.908, 18.73], [0.411, 8.519, 15.605], [6.593, 9.226, 14.481], [7.96, 6.798, 17.544], [6.85, 2.839, 22.502], [6.139, 1.527, 15.084], [8.706, 2.619, 16.074], [7.695, 10.224, 17.993], [0.272, 3.221, 15.717], [4.235, 0.183, 13.655], [10.088, 6.328, 13.15], [1.415, 3.113, 19.337], [4.904, 3.575, 15.238], [4.473, 9.287, 15.987], [1.285, 6.88, 15.144], [2.756, 2.819, 18.071], [9.66, 8.013, 17.121], [7.895, 1.623, 14.914], [5.361, 10.494, 14.934], [3.936, 1.521, 17.303], [4.642, 5.014, 12.214], [8.674, 0.052, 15.146], [0.923, 4.911, 17.142]]}, "structure_after_r2SCAN": {"cell_angstrom": [10.5, 10.5, 29.0], "elements": "Si Si O O Si O Si O Si Si O O O O O O Si O O Si O O Si O O O O O Si O O O O Si O O Si Si O O Si O Si Si O O Si Si O O O O O O Si O O O O O O O Si O O Si O Si Si O O Si O O O O O O Hf O Hf O O O Hf O O O O O O O Hf O O Hf O O O Hf O Hf Hf Hf Hf O Hf O Hf Hf O Hf O O O O O Hf O O Hf Hf O O Hf Hf O O O O O O O O O Hf Hf O O O Hf O Hf Hf O O Al Ca O Ca O Ca O O Al O Al Al O Ca O O", "tags": "010100001110000111011110010011111110011000011100010101100011100111101110222111122111211111221222111121221221211221212112212121111211122211211112111111111111111111", "positions_angstrom": [[4.026, 0.804, 6.228], [8.705, 4.704, 10.183], [7.85, 9.579, 5.382], [8.087, 6.139, 9.816], [6.425, 9.243, 6.14], [7.815, 1.216, 8.596], [9.622, 6.257, 6.057], [5.628, 2.714, 8.875], [4.963, 7.856, 11.246], [2.806, 2.472, 10.74], [1.799, 5.515, 11.912], [0.784, 2.546, 5.537], [5.471, 4.987, 5.588], [0.204, 5.222, 5.357], [9.85, 6.064, 7.676], [5.985, 7.641, 9.993], [7.119, 2.378, 9.462], [1.98, 9.828, 9.522], [6.724, 6.075, 7.649], [6.617, 6.349, 9.246], [10.283, 4.638, 9.875], [3.645, 3.823, 10.317], [1.804, 4.133, 12.873], [9.876, 7.841, 5.71], [8.093, 5.905, 5.548], [4.55, 9.396, 11.308], [2.8, 4.302, 5.476], [1.184, 4.244, 7.55], [8.258, 9.417, 14.066], [7.008, 2.255, 11.065], [1.648, 6.194, 9.249], [2.116, 1.96, 9.386], [8.392, 2.276, 13.313], [4.746, 4.015, 9.13], [5.663, 5.144, 9.841], [3.598, 0.368, 7.761], [8.024, 10.09, 8.505], [2.12, 6.595, 10.746], [5.372, 7.259, 12.724], [4.524, 2.376, 6.072], [1.084, 0.961, 5.84], [5.212, 10.276, 5.756], [9.383, 9.387, 5.952], [8.972, 9.091, 11.277], [0.498, 4.258, 13.757], [3.923, 1.443, 11.264], [1.238, 4.073, 5.938], [2.177, 0.593, 8.55], [4.113, 4.438, 7.729], [6.222, 3.857, 13.123], [6.049, 7.687, 5.741], [3.724, 6.85, 10.804], [2.629, 0.649, 5.36], [8.107, 9.423, 9.94], [7.47, 3.158, 12.383], [6.734, 9.429, 7.742], [9.28, 9.691, 7.557], [1.032, 0.646, 7.428], [8.046, 3.658, 9.15], [1.693, 2.896, 11.799], [1.431, 7.94, 11.251], [10.432, 10.447, 5.259], [4.257, 4.004, 6.172], [8.196, 9.823, 12.511], [8.432, 4.371, 11.735], [1.328, 9.523, 10.975], [10.321, 10.007, 11.045], [0.467, 5.274, 8.57], [3.778, 0.075, 12.131], [9.27, 7.585, 11.598], [2.187, 10.248, 12.128], [6.55, 6.152, 6.055], [5.557, 9.861, 22.825], [8.023, 8.442, 21.482], [3.007, 9.984, 22.938], [3.222, 4.009, 13.614], [8.822, 5.021, 17.432], [0.26, 1.274, 20.894], [2.861, 10.309, 17.02], [10.53, 10.012, 22.981], [9.858, 1.438, 22.628], [1.659, 10.14, 15.451], [0.272, 8.358, 20.903], [6.966, 1.297, 17.505], [9.626, 4.775, 22.496], [4.015, 6.331, 15.342], [9.476, 2.962, 18.786], [1.446, 6.538, 19.14], [9.328, 8.211, 14.303], [0.283, 4.857, 20.869], [3.118, 6.642, 22.866], [8.047, 4.59, 21.312], [5.363, 1.456, 18.857], [0.622, 3.101, 22.775], [8.491, 6.467, 22.956], [6.778, 10.046, 21.255], [6.531, 3.17, 19.254], [3.454, 4.378, 17.248], [5.4, 5.191, 20.803], [2.56, 6.251, 16.745], [5.586, 1.385, 21.02], [5.354, 8.306, 18.677], [4.262, 8.324, 22.377], [1.952, 3.097, 21.249], [0.359, 8.248, 18.734], [2.774, 8.351, 20.962], [1.663, 10.047, 21.332], [4.056, 3.014, 19.286], [4.314, 1.138, 22.629], [0.218, 1.364, 18.805], [1.862, 8.304, 17.256], [9.684, 8.117, 22.533], [0.431, 6.527, 22.837], [5.488, 8.317, 20.701], [2.852, 4.889, 21.022], [6.937, 6.712, 15.711], [5.839, 1.828, 23.637], [5.101, 4.773, 18.691], [9.418, 6.787, 19.148], [8.709, 3.047, 23.337], [6.988, 6.416, 21.439], [10.444, 4.946, 18.76], [8.097, 0.957, 21.907], [9.416, 10.379, 18.386], [4.381, 5.025, 22.531], [5.447, 7.555, 14.858], [7.009, 8.725, 17.471], [4.203, 6.755, 18.133], [6.14, 4.33, 17.027], [3.538, 3.102, 22.7], [1.424, 10.115, 19.175], [6.698, 6.54, 19.028], [1.518, 1.671, 17.252], [5.61, 6.854, 22.813], [2.792, 1.233, 21.108], [1.745, 6.551, 21.268], [7.773, 3.264, 17.62], [6.698, 10.25, 19.34], [6.07, 4.38, 23.317], [4.232, 9.963, 18.622], [0.488, 8.559, 15.508], [6.653, 9.244, 14.427], [8.031, 6.863, 17.464], [6.899, 2.895, 22.398], [6.221, 1.54, 15.005], [8.78, 2.654, 15.997], [7.751, 10.276, 17.894], [0.361, 3.202, 15.654], [4.293, 0.232, 13.598], [10.064, 6.3, 13.147], [1.484, 3.155, 19.232], [4.935, 3.533, 15.204], [4.532, 9.334, 15.91], [1.326, 6.909, 15.058], [2.818, 2.865, 17.975], [9.726, 8.055, 17.025], [7.97, 1.646, 14.855], [5.431, 10.518, 14.856], [4.005, 1.592, 17.184], [4.656, 5.04, 12.211], [8.735, 0.069, 15.094], [0.97, 4.945, 17.046]]}, "run_times": ["melt and quench of 2 cells with the learned potential PET-MAD, 64 runs (162 atoms): 1,917 to 4,628 s each on 4 vCPUs (AMD EPYC, Intel Xeon).", "r²SCAN relaxation, 128 runs (162 atoms): 103 to 1,247 s each on 16 vCPUs (AMD EPYC, Intel Xeon).", "HSE06 single point, 4 runs (162 atoms): 404 to 486 s each on 16 vCPUs (AMD EPYC)."]}